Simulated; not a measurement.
{"formula": "CsCO", "space_group": "I4/mmm", "property": "effective masses", "method": {"name": "r²SCAN without spin–orbit coupling or phonons, as the bare bands' conductivity masses, averaged over each edge's carriers at 300 K", "program": "The DFT code and BoltzTraP2 26.3.1", "known_error": "We have no test on bands as narrow as its holes', whose masses depend strongly on the functional, and whose real carriers often hop as small polarons, while in our tests the electrons' masses of 12 semiconductors were 8% off HSE06's."}, "notes": ["A carrier's mass is the harmonic mean over directions.", "The distance to the next band is the least at one k-point, among the states within 0.1 eV of the edge.", "Coordinates of k are in the reciprocal axes of the conventional cell.", "The remaining notes are on the crystal's structure and ground state.", "The gap in r²SCAN is typically 20 to 30% too narrow, by our tests."], "structure": {"cell": {"a": 4.371, "c": 13.509}, "sites": [["Cs", "4e", 0, 0, 0.1383], ["C", "4e", 0, 0, 0.4543], ["O", "4e", 0, 0, 0.3586]], "relaxed_in": "r²SCAN", "starting_structure": "a calculated one from the Materials Cloud three-dimensional crystals database, as copied in the data set Massive Atomic Diversity"}, "values": {"electron_mass_mₑ": 0.56, "electron_masses_by_direction_mₑ": {"in the ab plane": 0.48, "along c": 0.87}, "electron_density_of_states_mass_mₑ": 0.62, "effective_density_of_conduction_states_at_300_K_per_cm3": 1.2e+19, "conduction_bottom_at": "Γ", "distance_to_the_next_conduction_band_eV": 0.31, "hole_mass_mₑ": 4.6, "hole_masses_by_direction_mₑ": {"in the ab plane": 4.0, "along c": 6.5}, "hole_density_of_states_mass_mₑ": 14, "effective_density_of_valence_states_at_300_K_per_cm3": 1.3e+21, "valence_top_at": "near k = (0.33, 0, 0)", "distance_to_the_next_valence_band_eV": 0.0}, "ground_state": {"method": "r²SCAN", "program": "dft", "energy_above_hull_meV_per_atom": 338, "magnetic_order": "none"}, "run_times": {"this_property": ["r²SCAN single point with band energies, 4 runs (6 atoms, 64 k-points): from 5 s (bands at 48 k-points) to 13 s (bands at 229 k-points) on 4 vCPUs (AMD EPYC), summing to 32 s.", "r²SCAN single point with band energies, 2 runs (6 atoms, 64 k-points, bands at 320 k-points): 7 to 9 s each on 16 vCPUs (AMD EPYC).", "BoltzTraP2, band interpolation and Boltzmann transport (6 atoms, 4 bands, 420 irreducible k-points): 15 s on 4 vCPUs (AMD EPYC).", "Together these used 7.4 vCPU-minutes."]}}